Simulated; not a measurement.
{"formula": "Cs2TbDyS4", "space_group": "P-3m1", "property": "effective masses", "method": {"name": "r²SCAN+rVV10 without spin–orbit coupling or phonons, as the bare bands' conductivity masses, averaged over each edge's carriers at 300 K", "program": "Our DFT code and BoltzTraP2 26.3.1", "known_error": "We have no test with 4f electrons in the core, and in our tests against HSE06 with spin–orbit coupling, r²SCAN's mean masses were 8% off for the electrons of 12 semiconductors and 13% off for the holes of nine, which were mostly too light."}, "notes": ["A carrier's mass is the harmonic mean over directions.", "The distance to the next band is the least at one k-point, among the states within 0.1 eV of the edge.", "Real 4f levels, which are left out, can lie within the gap, and then take the place of a band edge.", "Spin–orbit coupling splits a degenerate valence top, and can make the holes' density-of-states mass lighter.", "The remaining notes are on the crystal's structure and ground state.", "Tb and Dy are calculated as trivalent, with their 4f electrons held in the core, so those moments and levels are left out. Their PAW files are pslibrary's, regenerated with an added f projector that was set by agreement with VASP.", "The gap in r²SCAN+rVV10 is usually too narrow, but the 4f levels that are left out, above all Pr's and Tb's, can really lie inside a wide gap, and make the real one narrower still."], "structure": {"cell": {"a": 4.062, "c": 16.014}, "sites": [["Cs", "2d", "1/3", "2/3", 0.2505], ["Tb", "1a", 0, 0, 0], ["Dy", "1b", 0, 0, 0.5], ["S", "2d", "1/3", "2/3", 0.5913], ["S", "2d", "1/3", "2/3", 0.9076]], "relaxed_in": "r²SCAN+rVV10", "starting_structure": "a calculated one from the Open Quantum Materials Database"}, "values": {"electron_mass_mₑ": 0.49, "electron_masses_by_direction_mₑ": {"in the ab plane": 0.47, "along c": 0.56}, "electron_density_of_states_mass_mₑ": 1.2, "effective_density_of_conduction_states_at_300_K_per_cm3": 3.1e+19, "conduction_bottom_at": "M", "distance_to_the_next_conduction_band_eV": 0.33, "hole_mass_mₑ": 1.3, "hole_masses_by_direction_mₑ": {"in the ab plane": 0.87, "along c": 12}, "hole_density_of_states_mass_mₑ": 3.7, "effective_density_of_valence_states_at_300_K_per_cm3": 1.8e+20, "valence_top_at": "Γ", "distance_to_the_next_valence_band_eV": 0.0}, "ground_state": {"method": "r²SCAN+rVV10", "program": "our DFT code", "energy_above_hull_meV_per_atom": 0, "magnetic_order_without_4f_moments": "none"}, "notes_on_the_results": {"notes": ["Two bands meet at the valence top, to within 5 meV."]}, "run_times": {"this_property": ["Our DFT code, r²SCAN+rVV10 single point with band energies, 2 runs (8 atoms, 72 k-points): 9 s (bands at 31 k-points) and 17 s (bands at 36 k-points) on 4 vCPUs (Intel Xeon).", "Our DFT code, r²SCAN+rVV10 single point with band energies, 4 runs (8 atoms, 72 k-points): from 7 s (bands at 167 k-points) to 14 s (bands at 320 k-points) on 16 vCPUs (Intel Xeon), summing to 41 s.", "BoltzTraP2, band interpolation and Boltzmann transport (8 atoms, 8 bands, 442 irreducible k-points): 28 s on 4 vCPUs (AMD EPYC).", "Together these used 15 vCPU-minutes."]}}